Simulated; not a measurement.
{"formula": "Zr5CSb3", "space_group": "P6_3/mcm", "property": "electron–phonon coupling and superconductivity", "method": {"name": "Harmonic phonons and their coupling to the electrons by linear response in PBEsol, with spin–orbit coupling, and then the isotropic Eliashberg equations, with an assumed μ* of 0.13, the conventional value (arXiv:cond-mat/9604124), which we take at the phonons' root mean square energy", "program": "dft", "known_error": "In our tests on 11 heavy superconductors it gave 0.4 to 3.4 times the measured transition temperatures, and typically 0.8 times."}, "notes": ["The mesh of phonons stands for a supercell 12 Å wide. The electrons' smearing of 0.4 eV, with which the phonons were calculated, can hide a weak charge-density wave. For the sums over the Fermi surface, the phonons and their coupling were interpolated onto a much denser mesh.", "Our own script gets the gap at 0 K, which is Δ and not 2Δ, from the isotropic transition by Mitrović's fit, the coherence length from that gap, and the penetration depth from λ and the plasma energy, as means over directions for a crystal without defects.", "It's in PBEsol since we don't run r²SCAN's linear response with spin–orbit coupling."], "caution": "Some of these results are doubtful; see the notes after them.", "structure": {"cell": {"a": 8.406, "c": 5.871}, "sites": [["Zr", "4d", "1/3", "2/3", 0], ["Zr", "6g", 0.2202, 0, 0.25], ["C", "2b", 0, 0, 0], ["Sb", "6g", 0.5958, 0, 0.25]], "relaxed_in": "r²SCAN", "starting_structure": "a calculated one from the Materials Project"}, "values": {"electron_phonon_coupling_lambda": 0.6, "lambda_by_the_element_that_moves": {"Zr": 0.33, "C": 0.07, "Sb": 0.2}, "three_lowest_branches_share_of_lambda_percent": 6, "most_strongly_coupled_share_of_the_zone_that_gives_half_of_lambda_percent": 46, "superconducting_temperature_K": 3.1, "superconducting_temperature_at_other_mu_star_K": {"0.10": 4.6, "0.16": 2.0}, "superconducting_temperature_anisotropic_K": 3.6, "superconducting_temperature_by_mcmillans_formula_K": 3.5, "superconducting_temperature_by_allen_and_dynes_formula_K": 3.6, "superconducting_gap_meV": 0.48, "gap_spread_percent": 46, "london_penetration_depth_nm": 120, "coherence_length_nm": 60, "sommerfeld_coefficient_with_phonon_enhancement_mJ_per_K2_per_mol_of_formula_units": 24, "states_of_both_spins_at_fermi_level_per_eV_per_atom": 0.7, "plasma_energy_eV": 2.2, "root_mean_square_fermi_speed_1e6_m_per_s": 0.22, "coupling_weighted_logarithmic_mean_phonon_energy_meV": 19, "coupling_weighted_root_mean_square_phonon_energy_meV": 26, "lambda_times_mean_square_phonon_energy_meV2": 420, "phonon_energy_below_which_half_of_lambda_lies_meV": 16, "highest_phonon_energy_meV": 77}, "ground_state": {"method": "r²SCAN", "program": "dft", "energy_above_hull_meV_per_atom": 0, "magnetic_order": "none"}, "notes_on_the_results": {"notes": ["The values aren't for the structure given, but for the one to which it relaxes again in PBEsol without spin–orbit coupling, where its volume is 3.1% smaller.", "The anisotropic transition temperature is from equations that let the gap vary over the Fermi surface, and follow the density of states away from the Fermi level. At a quarter of that temperature, the middle 90% of the states at the Fermi level have gaps of 0.39 to 0.64 meV, a spread of 46% of their mean.", "With an eighth of the points on the mesh for the Fermi surface, λ comes out within 1%, and the transition 0.1 K lower. The full mesh's density of states is within 3% of the converged one. The phonons' own mesh wasn't refined."]}, "run_times": {"this_property": ["PBEsol single point, 2 runs (18 atoms): 14 s (36 k-points) and 24 s (324 k-points) on 4 vCPUs (Intel Xeon).", "PBEsol relaxation (18 atoms, 175 k-points, 5 steps): 14 s on 16 vCPUs (Intel Xeon).", "PBEsol+SOC DFPT electron–phonon coupling with its ground state, Boltzmann resistivity and Eliashberg equations (18 atoms, 6×6×6 k-mesh, 2×2×2 q-mesh, 14×14×14 fine k- and q-mesh): 92 min on 60 vCPUs (Intel Xeon).", "Together these used 92 vCPU-hours."]}}